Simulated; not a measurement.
{"formula": "Ir3Cu", "space_group": "C2/m", "property": "plasma frequency and Fermi velocity", "method": {"name": "r²SCAN", "program": "The DFT code and BoltzTraP2 26.3.1", "known_error": "In our tests on 28 metals, its plasma frequencies missed the measured ones by 13% in the median and were mostly too high, most of all in the magnets Fe and FeSn, at 1.7 and 2.6 times the measured."}, "notes": ["BoltzTraP2 interpolated the bands from 2953 irreducible k-points. The sums over the Fermi surface are at 300 K, without spin–orbit coupling. The plasma frequency is Drude's, unscreened. All electrons are taken to have one mean free path λ, which isn't calculated. Correlations that make electrons heavier are left out."], "values": {"plasma_frequency_eV": 6.04, "rms_fermi_velocity_1e5_m_per_s": 5.31, "resistivity_times_mean_free_path_1e-16_ohm_m2": 8.13, "lowest_plasma_frequency_eV": 3.3, "highest_plasma_frequency_eV": 7.43, "resistivity_times_mean_free_path_along_best_axis_1e-16_ohm_m2": 5.68, "resistivity_times_mean_free_path_along_worst_axis_1e-16_ohm_m2": 21.0}, "structure": {"cell": {"a": 8.834, "b": 2.711, "c": 4.636, "beta": 99.97}, "sites": [["Ir", "2a", 0, 0, 0], ["Ir", "4i", 0.2525, 0, 0.7478], ["Cu", "2d", 0, 0.5, 0.5]], "relaxed_in": "r²SCAN", "starting_structure": "a calculated one from the Alexandria database"}, "ground_state": {"method": "r²SCAN", "program": "dft", "energy_above_hull_meV_per_atom": 55, "magnetic_order": "none"}, "notes_on_the_results": {"notes": ["The plasma frequency is 7.43 eV along b, 6.57 at 5° from the normal to the ab plane and 3.30 at 5° from a, with a root mean square of 6.04. On their own k-mesh, these sums have 0.68 states per eV and atom at the Fermi level.", "The resistivity times λ is 5.68 × 10⁻¹⁶ Ω m² along b, 6.90 at 4° from the normal to the ab plane and 21.0 at 4° from a, with a harmonic mean of 8.13."]}, "run_times": {"this_property": ["r²SCAN single point with band energies, 3 runs (4 atoms, 900 k-points): from 24 s to 25 s (both of those: bands at 320 k-points) on 4 vCPUs (Intel Xeon), summing to 74 s.", "r²SCAN single point with band energies, 3 runs (4 atoms, 900 k-points): from 11 s (bands at 1,477 k-points) to 14 s (bands at 1,476 k-points) on 16 vCPUs (Intel Xeon), summing to 38 s.", "BoltzTraP2, band interpolation and Boltzmann transport, 3 runs (4 atoms, 6 bands): from 9 s (396 irreducible k-points) to 51 s (2,953 irreducible k-points) on 4 vCPUs (AMD EPYC), summing to 70 s.", "Together these used 20 vCPU-minutes."]}}